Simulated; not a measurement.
{"film": "amorphous La₂Si₂O₇", "guest": "Nb", "charge": "+5", "method": "Plane-wave PAW DFT in our DFT code, at Γ, in fixed periodic cells with one added atom of the guest. Many starts were proposed by a learned potential, and r²SCAN found every structure here, with a cutoff of 330 eV, coarse grids and a held total spin. Energies are single points at those structures, with a free spin and the program's search for lower electronic states, in r²SCAN, r²SCAN+rVV10 and PBEsol at 570 eV, and in HSE06 and DD-PBE0 at 510 eV. (The cutoffs are smooth, and the program's warnings quote their upper ends, 10% higher.) Another method may prefer another site, spin or path than r²SCAN's. DD-PBE0 is PBE0 with 1/ε∞ of exact exchange, here 0.31. A full shell with a wide gap was tested for a magnetic state only in r²SCAN. There is no spin–orbit coupling, and no thermal or zero-point term. A cell's highest filled and lowest empty Kohn–Sham levels are given where they lie at the guest, shifted for its images, which can put them outside the gap.", "cells": "The film is modelled by 6 periodic cells, with no surface, which were chosen from 8 for a low energy, a wide gap and few dangling bonds. First the learned potential PET-MAD-S 1.6 quenched them from the melt at a median rate of about 70 K/ps, with springs to keep hot anions from pairing. r²SCAN, in an earlier build of our DFT code, then aged each by keeping whichever of over 100 local disturbances lowered it, and r²SCAN+rVV10 relaxed it to zero stress. This record uses 2 of them.", "check_against_measurements": "This film and charge haven't been checked. In the method's main check, which it missed, singly charged ions' barriers in SiO₂ and As₂Se₃ were about a quarter too low. Six looser comparisons were from 56% too low to 31% too high, and four disputed or doubtful measurements were missed by factors of 2 to 9.", "known_errors": "Cells' barriers scatter by a median 21% of their mean. A missed chain leaves a barrier too high, and a missed site too low. Searched twice as hard from another seed, 11 barriers under 2.8 eV moved by a mean of 7% (37% at worst). Higher ones are usually too high: 11 moved by a mean of 12% (39% at worst), mostly downwards. The RPA, at r²SCAN's structures, differed from 113 full shells' barriers by a mean of 4%, and VASP's r²SCAN from 14 barriers by 1%. In cells four times as large, 9 barriers at charge +1 moved by a mean of 1.4%, and 3 other saddles weren't found again. Real films have rarer and deeper traps, and other defects, than a few small cells do.", "film_alone": {"atoms_in_a_cell": {"La": 20, "O": 70, "Si": 20}, "density_g_per_cm3": 4.71, "r²SCAN_permittivity_at_Γ_as_a_median_of_three_cells": {"static": 13.55, "optical": 3.24}, "gap_at_Γ_eV": {"r²SCAN": 4.78, "r²SCAN+rVV10": 4.72, "PBEsol": 4.19, "HSE06": 6.01, "DD-PBE0": 7.32}}, "definitions": "A cell's barrier is the highest top on the lowest chain of hops found that takes the guest from its lowest site to a site at least 10 Å away, and counts from the lowest site. The search, in r²SCAN, pulled the guest from the low sites in many directions, ran elastic bands between some of them, converged the saddles that mattered, and relaxed to both sides of each. The other methods were run only at the first site and r²SCAN's one or two highest tops, so they can miss their own highest. It's that atom's own barrier, with no field and no other defect. The charge is the whole cell's, and the barrier has no correction for its images. The film's strain energy is that of its atoms as they stand, with the guest taken away, over the untouched film. Its lasting change compares the last site with the first, each emptied and relaxed. Two of the film's atoms count as bonded up to 0.33 Å over their covalent radii's sum, unless both are Si, Ge, B or P and they share two or more N, O or C neighbours. A bond is listed as broken or made only if their distance also changes by over 0.5 Å, and a metal's contacts with metals, Si or Ge aren't listed.", "this_charge's_mean_energy_over_the_stablest_at_mid-gap_eV": {"r²SCAN": 0.17, "HSE06": 0.17}, "mean_barrier_eV": {"r²SCAN": 5.79, "r²SCAN+rVV10": 5.81, "PBEsol": 4.91, "HSE06": 5.62, "DD-PBE0": 5.71}, "methods_spread_percent_of_r²SCAN's": 16, "methods_agree_on_the_cells'_order": true, "rates": {"about": "log₁₀ of the rate a second of such a move, from each method's mean barrier, with an assumed prefactor of 10¹³ a second, no field, and the film and the charge unchanged. An error of 0.2 eV is 1.5 powers of ten at 400 °C.", "100 °C": {"r²SCAN": -65.2, "r²SCAN+rVV10": -65.5, "PBEsol": -53.3, "HSE06": -62.9, "DD-PBE0": -64.1, "r²SCAN's_slowest_and_fastest_cells": [-68.6, -62.0]}, "400 °C": {"r²SCAN": -30.3, "r²SCAN+rVV10": -30.5, "PBEsol": -23.8, "HSE06": -29.1, "DD-PBE0": -29.7, "r²SCAN's_slowest_and_fastest_cells": [-32.2, -28.5]}}, "by_cell": {"cell 1": {"search": "618 pulls (131 of them drawing together atoms of the film that had lost a bond) and 14 bands met 529 sites and 24 converged saddles, in 40,960 force calls, of which the last 8,262 gained little or nothing. It had gone on from a lower site that was found after it first ended.", "barrier_eV": {"r²SCAN": 5.55, "r²SCAN+rVV10": 5.55, "PBEsol": 4.6, "HSE06": 5.33, "DD-PBE0": 5.41}, "r²SCAN": {"lowest_site": {"film's_bonds_changed": {"broken": {"La–O": 25, "Si–O": 2}, "made": {"La–O": 25, "Si–O": 2}}, "neighbours_Å": "O 1.79, O 1.82, O 2.01, O 2.05, O 2.08", "guest's_Bader_charge_e": 2.79, "cell's_moment_μB": 0, "lowest_empty_level": {"over_the_film's_valence_edge_eV": 2.89, "share_on_the_guest": 0.6}, "film's_strain_energy_eV": 13.78, "atoms_within_3.6_Å_of_the_guest_xyz": "O 0.27 0.07 -1.77; O 1.51 0.46 0.90; O 0.43 -1.94 0.29; O -0.88 1.85 0.02; O -1.85 -0.54 0.79; Si -0.44 2.75 1.33; O -0.27 1.83 2.64; Si -1.95 -1.74 1.91; Si -0.56 -3.21 -0.17; La 1.93 -1.81 2.25; O -0.84 -1.52 3.05; O -0.95 -2.95 -1.70; O -2.56 0.54 -2.43"}, "highest_top": {"distance_from_the_lowest_site_Å": 6.2, "film's_bonds_changed_since_then": {"broken": {"La–O": 41, "Si–O": 2}, "made": {"La–O": 36, "Si–O": 2}}, "neighbours_Å": "O 1.84, O 1.87, O 2.06, O 2.08, O 2.09, O 2.27", "guest's_Bader_charge_e": 2.83, "cell's_moment_μB": 0, "lowest_empty_level": {"over_the_film's_valence_edge_eV": 2.66, "share_on_the_guest": 0.55}, "film's_strain_energy_eV": 18.41, "atoms_within_3.6_Å_of_the_guest_xyz": "O -1.06 0.91 -1.20; O -0.19 1.05 1.53; O 1.28 -1.45 0.70; O 0.97 -0.72 -1.69; O -1.17 -1.73 0.09; O 1.98 1.10 -0.14; Si 1.80 -1.86 -0.85; Si -0.57 -3.22 -0.35; Si 3.32 0.21 0.19; La 0.51 1.72 -2.89; O 0.47 3.26 -0.91; O -2.69 -0.02 2.18; La 1.33 2.96 1.31; O 0.88 -3.20 -1.13"}, "hops": [{"top_eV": 5.23, "top_is": "the highest point of a pull or a band, as no saddle converged", "neighbours_at_the_top_Å": "O 1.79, O 1.92, O 1.97, O 2.11, O 2.17, O 2.65, O 2.78", "next_site_eV": 3.09, "neighbours_there_Å": "O 1.79, O 1.90, O 2.03, O 2.06, O 2.15, O 2.17", "guest_moves_Å": 5.5, "film's_largest_move_Å": 2.8, "lesser_sites_passed": 7}, {"top_eV": 5.28, "neighbours_at_the_top_Å": "O 1.79, O 1.91, O 2.03, O 2.08, O 2.11, O 2.29", "next_site_eV": 3.19, "neighbours_there_Å": "O 1.77, O 1.93, O 2.04, O 2.09, O 2.11, O 2.19", "guest_moves_Å": 0.1, "film's_largest_move_Å": 2.9, "lesser_sites_passed": 7}, {"top_eV": 5.55, "top_is": "the highest point of a pull or a band, as no saddle converged", "neighbours_at_the_top_Å": "O 1.84, O 1.87, O 2.06, O 2.08, O 2.09, O 2.27", "next_site_eV": 3.11, "neighbours_there_Å": "O 1.81, O 2.03, O 2.07, O 2.11, O 2.15, O 2.17, O 2.23", "guest_moves_Å": 4.0, "film's_largest_move_Å": 3.1, "lesser_sites_passed": 7}, {"top_eV": 5.33, "neighbours_at_the_top_Å": "O 1.80, O 1.97, O 2.02, O 2.07, O 2.11, O 2.15", "next_site_eV": 3.24, "neighbours_there_Å": "O 1.80, O 1.92, O 1.94, O 2.06, O 2.19, O 2.21", "guest_moves_Å": 0.6, "film's_largest_move_Å": 2.9, "lesser_sites_passed": 3}, {"top_eV": 5.11, "neighbours_at_the_top_Å": "O 1.85, O 1.96, O 2.01, O 2.01, O 2.11, O 2.26", "next_site_eV": 2.06, "neighbours_there_Å": "O 1.85, O 1.94, O 1.97, O 2.06, O 2.08, O 2.11", "guest_moves_Å": 1.6, "film's_largest_move_Å": 2.7, "lesser_sites_passed": 5}, {"top_eV": 5.03, "neighbours_at_the_top_Å": "O 1.85, O 1.87, O 1.92, O 2.01, O 2.03", "next_site_eV": 4.03, "neighbours_there_Å": "O 1.82, O 1.89, O 2.01, O 2.09, O 2.14, O 2.17", "guest_moves_Å": 2.7, "film's_largest_move_Å": 2.8, "lesser_sites_passed": 2}], "film's_bonds_changed_at_the_end": {"broken": {"La–O": 49, "Si–O": 4}, "made": {"La–O": 53, "Si–O": 4}}, "lasting_change_in_the_film_eV": 2.04}}, "cell 2": {"search": "516 pulls (195 of them drawing together atoms of the film that had lost a bond) and 14 bands met 430 sites and 14 converged saddles, in 35,416 force calls, of which the last 14,703 gained little or nothing.", "barrier_eV": {"r²SCAN": 6.04, "r²SCAN+rVV10": 6.06, "PBEsol": 5.21, "HSE06": 5.9, "DD-PBE0": 6.0}, "r²SCAN": {"lowest_site": {"film's_bonds_changed": {"broken": {"La–O": 31, "Si–O": 3}, "made": {"La–O": 26, "Si–O": 3}}, "neighbours_Å": "O 1.89, O 1.93, O 1.97, O 2.00, O 2.04, O 2.22", "guest's_Bader_charge_e": 2.89, "cell's_moment_μB": 0, "lowest_empty_level": {"over_the_film's_valence_edge_eV": 2.21, "share_on_the_guest": 0.64}, "film's_strain_energy_eV": 12.7, "atoms_within_3.6_Å_of_the_guest_xyz": "O 1.20 -0.21 1.44; O -1.44 -0.45 -1.21; O -0.72 1.77 0.50; O 1.44 1.01 -0.97; O 0.90 -1.65 -0.80; O -1.42 -0.97 1.41; Si 0.53 -3.14 -0.23; Si 1.76 0.98 -2.58; Si -2.58 -0.01 2.11; O 0.30 0.81 -3.32; O -3.32 0.58 0.78; O 1.08 -3.11 1.33"}, "highest_top": {"distance_from_the_lowest_site_Å": 6.5, "film's_bonds_changed_since_then": {"broken": {"La–O": 19, "Si–O": 1}, "made": {"La–O": 29, "Si–O": 2}}, "neighbours_Å": "O 1.74, O 1.94, O 1.98, O 2.06, O 2.32, O 2.68, O 2.85", "guest's_Bader_charge_e": 2.71, "cell's_moment_μB": 0, "lowest_empty_level": {"over_the_film's_valence_edge_eV": 2.62, "share_on_the_guest": 0.53}, "film's_strain_energy_eV": 17.37, "atoms_within_3.6_Å_of_the_guest_xyz": "O 0.73 -1.37 -0.79; O 1.68 0.62 0.74; O -1.68 -0.80 0.67; O -1.13 1.02 -1.39; O 0.15 -0.42 2.28; Si -1.53 -0.13 2.18; O 0.40 2.62 -0.41; O -1.70 1.43 1.78; Si -0.02 2.16 -1.88; Si 1.65 0.50 2.53; O 0.93 1.17 -2.81; O -0.36 -1.19 -3.24; La 3.14 0.08 -1.66; La -3.34 1.30 -0.26"}, "hops": [{"top_eV": 5.01, "neighbours_at_the_top_Å": "O 1.77, O 1.87, O 2.11, O 2.13, O 2.16, O 2.19", "next_site_eV": 0.98, "neighbours_there_Å": "O 1.75, O 1.87, O 2.00, O 2.04, O 2.12", "guest_moves_Å": 4.3, "film's_largest_move_Å": 4.5, "lesser_sites_passed": 5}, {"top_eV": 5.1, "top_is": "the highest point of a pull or a band, as no saddle converged", "neighbours_at_the_top_Å": "O 1.76, O 1.92, O 1.93, O 1.99, O 2.40", "next_site_eV": 2.12, "neighbours_there_Å": "O 1.76, O 1.85, O 1.95, O 1.99, O 2.27", "guest_moves_Å": 0.8, "film's_largest_move_Å": 2.0, "lesser_sites_passed": 2}, {"top_eV": 6.04, "neighbours_at_the_top_Å": "O 1.74, O 1.94, O 1.98, O 2.06, O 2.32, O 2.68, O 2.85", "next_site_eV": 2.37, "neighbours_there_Å": "O 1.79, O 1.93, O 1.96, O 2.01, O 2.07, O 2.38", "guest_moves_Å": 1.2, "film's_largest_move_Å": 2.6, "lesser_sites_passed": 1}, {"top_eV": 5.56, "top_is": "the highest point of a pull or a band, as no saddle converged", "neighbours_at_the_top_Å": "O 1.75, O 1.90, O 1.97, O 2.02, O 2.23, La 3.22", "next_site_eV": 0.77, "neighbours_there_Å": "O 1.82, O 1.90, O 1.96, O 2.01, O 2.21, O 2.28", "guest_moves_Å": 0.8, "film's_largest_move_Å": 2.2, "lesser_sites_passed": 1}, {"top_eV": 4.05, "top_is": "the highest point of a pull or a band, as no saddle converged", "neighbours_at_the_top_Å": "O 1.89, O 1.90, O 1.91, O 1.97, O 2.02, O 2.25", "next_site_eV": 1.48, "neighbours_there_Å": "O 1.86, O 1.91, O 1.96, O 2.04, O 2.04, O 2.31", "guest_moves_Å": 0.8, "film's_largest_move_Å": 1.9}, {"top_eV": 5.79, "top_is": "the highest point of a pull or a band, as no saddle converged", "neighbours_at_the_top_Å": "O 1.75, O 1.89, O 2.04, O 2.08, O 2.25, O 2.55, O 2.86", "next_site_eV": 5.38, "neighbours_there_Å": "O 1.73, O 1.96, O 2.02, O 2.03, O 2.26, O 2.28", "guest_moves_Å": 4.1, "film's_largest_move_Å": 4.1, "lesser_sites_passed": 2}], "film's_bonds_changed_at_the_end": {"broken": {"La–O": 29, "Si–O": 1}, "made": {"La–O": 30, "Si–O": 1}}, "lasting_change_in_the_film_eV": 1.15}}}, "doubts": ["Some of these results are doubtful; see the notes after them."], "notes_on_the_results": {"doubts": ["The highest top in cell 1 is the highest point of a pull or a band, as no saddle converged, so it's rough.", "In cell 1 the guest leaves the film damaged, so a lower way probably exists, which may be a collective one.", "In cell 2 the guest leaves the film damaged, so a lower way probably exists, which may be a collective one."]}, "run_times": ["further relaxations at one charge, in r²SCAN at the searches' cutoff, in our DFT code, 2 runs (111 atoms): 81 to 100 s each on one H100.", "a stretch of the search for hops, in r²SCAN at the searches' cutoff, in our DFT code, 7 runs (111 atoms): 378 to 3,387 s each on one H100.", "searches for saddles and their ends with a learned potential, and not DFT, 6 runs (111 atoms): 598 to 1,067 s each on one shared H100.", "relaxations of the film with the guest taken out, in r²SCAN at the searches' cutoff, in our DFT code, 3 runs (110 atoms): 548 to 766 s each on 4 vCPUs (AMD EPYC 9755).", "single points in r²SCAN, with the search for lower states, in our DFT code, 9 runs (110 to 111 atoms): 160 to 1,204 s each on 8 vCPUs (AMD EPYC 9755).", "single points in r²SCAN, then r²SCAN+rVV10, then PBEsol, with the search for lower states, in our DFT code, 4 runs (111 atoms): 203 to 259 s each on 8 vCPUs (AMD EPYC 9755).", "single points in HSE06, then DD-PBE0, with the search for lower states, in our DFT code, 4 runs (111 atoms): 18 to 31 s each on one H100."]}